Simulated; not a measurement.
{"formula": "ZrS2", "space_group": "P6_3mc", "property": "doping limits", "method": {"name": "r²SCAN+rVV10 supercells of the charged native defects, at one k-point, corrected for their size, and set against HSE06's band edges", "program": "VASP 6.6.1, with our DFT code for the band edges and the permittivity, and pydefect 0.10.1 for the correction", "known_error": "Where two crystals' limits differed by 0.75 eV or more, the one with the lower value had reached the higher measured carrier density in 26 of 26 p-type pairs, mostly against three oxides, and 36 of 47 n-type ones, and in wide gaps the limits can be too hopeful by 0.7 eV or more."}, "notes": ["The limits are from vacancies of Zr and S; interstitial Zr and S; the antisites S on Zr and Zr on S. Net charges are in brackets, with any spin. With its electrons paired, each is taken at its usual charges, or, if it has none, at growing charges of both signs, up to one that is too great for it, and beyond 4 only as far as its ions' full charges lead. Unpaired electrons are tried where one of those states has a level for them. A listed state needn't be the defect's stable one anywhere in the gap, and at a high charge may include carriers that the host traps beside it. The supercell has 54 atoms, and its images lie 11.0 Å apart. There, at one mean-value k-point, away from Γ, VASP relaxed 45 defect structures with PBEsol, and then, with r²SCAN+rVV10, each defect's best at each charge that it held. A relaxation stops, often at its first step in the second functional, once it is predicted to gain under 4 meV more in the first or 8 meV in the second, and that gain is counted. One that runs out of steps may have up to 50 meV left. The size correction (after Kumagai and Oba) uses a static permittivity of 5 to 43 by axis.", "A limit is the Fermi level at which the first of these native defects costs nothing, and says nothing of whether a dopant dissolves or is shallow.", "The remaining notes are on the crystal's structure and ground state.", "The gap in r²SCAN+rVV10 is typically 20 to 30% too narrow, by our tests."], "caution": "Some of these results are doubtful; see the notes after them.", "structure": {"cell": {"a": 3.677, "c": 11.854}, "sites": [["Zr", "2b", "1/3", "2/3", 0], ["S", "2a", 0, 0, 0.1216], ["S", "2b", "1/3", "2/3", 0.3785]], "relaxed_in": "r²SCAN+rVV10", "starting_structure": "a calculated one from the Open Quantum Materials Database"}, "values": {"host_band_gap_eV": 1.78, "p_type_limit_above_valence_band_eV": null, "n_type_limit_below_conduction_band_eV": -0.84, "growth_for_these_limits": "the best for each doping"}, "ground_state": {"method": "r²SCAN+rVV10", "program": "our DFT code", "energy_above_hull_meV_per_atom": 0, "magnetic_order": "none"}, "notes_on_the_results": {"notes": ["Aligned by the mean electrostatic potential, HSE06's valence-band top lies 0.31 eV below r²SCAN+rVV10's, and its conduction-band bottom 0.19 eV above r²SCAN+rVV10's, whose gap is 1.29 eV with the supercell's settings. The chemical potentials are bounded by the crystal's competing phases, calculated in our DFT code with r²SCAN+rVV10 at 0 K. Any lower form of its own formula is ignored.", "p-type limit: not settled, since the whole cell rearranged around one form of Zr on S (6+), which might pin first. The structures that did settle put it at 1.12 eV or more, counted from the valence-band top into the gap. With the Fermi level at that value, interstitial Zr (4+) costs nothing. This is with chemical potentials, counted from the elements at 0 K, of −4.61 eV for Zr and −0.38 eV for S, in equilibrium with solid ZrS₃ from the Materials Project.", "In that growth, with the Fermi level at the valence-band top, the formation energies, in the order in which the donors would pin it, are −4.47 eV for interstitial Zr (4+), −2.63 eV for Zr on S (6+), −1.49 eV for Zr on S (5+, spin 1/2), 0.17 eV for Zr on S (4+), 0.45 eV for the S vacancy (2+), 2.15 eV for Zr on S (3+, spin 1/2), 1.90 eV for the S vacancy (+, spin 1/2) and 4.07 eV for Zr on S (2+). For a lower form of Zr on S (2+) and a lower form of Zr on S (4+) there is only a rough estimate from PBEsol, by which each would pin the Fermi level later. Interstitial Zr (4+) has 6 S at 2.52 to 2.59 Å.", "n-type limit: −0.84 eV, counted from the conduction-band bottom into the gap, and so inside the band. Only with the Fermi level there would the Zr vacancy (4−) cost nothing. This is in the growth that favours n-type doping most, with chemical potentials, counted from the elements at 0 K, of −2.84 eV for Zr and −1.27 eV for S, in equilibrium with solid Zr₅S₈ (structure by analogy). The limit depends on how stable solid Zr₅S₈ really is, for which only a predicted structure was used.", "In that growth, with the Fermi level at the conduction-band bottom, the formation energies, in the order in which the acceptors would pin it, are 3.35 eV for the Zr vacancy (4−), 2.04 eV for interstitial S (2−), 4.10 eV for the Zr vacancy (3−, spin 1/2), 5.00 eV for S on Zr (2−) and 2.62 eV for interstitial S (−, spin 1/2). Around the Zr vacancy (4−), its 6 nearest S (at first 2.57 Å away) move about 0.1 Å outwards.", "S on Zr (2+) and S on Zr (+) are left out, since each doesn't hold that charge here, and takes electrons from the valence band or from distant atoms. The S vacancy (2−), the S vacancy (−), S on Zr (4−), S on Zr (−), S on Zr (3−), Zr on S (2−) and Zr on S (−) are left out, since each doesn't hold that charge here, and gives electrons to the conduction band or to distant atoms. Whether a defect holds a charge was tested only in PBEsol or r²SCAN, so a state that is left out might be held with the Fermi level between r²SCAN's band edge and HSE06's. The n-type limit lies beyond r²SCAN's own band edge, so such a state could pin the Fermi level sooner. A hole or an electron in a wide orbital that is made of a band's own states is taken to move with that band's edge from r²SCAN to HSE06. The formation energies above include that change, which is 0.19 eV for the S vacancy (+, spin 1/2), 0.37 eV for Zr on S (2+) and 0.19 eV for Zr on S (3+, spin 1/2). Far inside a band, a charge state that wasn't calculated can form first. So may one that the defect doesn't hold at the band's edge. Such a limit can therefore be too hopeful, by up to about 1 eV."]}, "run_times": {"this_property": ["Our DFT code, r²SCAN single point, 2 runs (6 atoms): 6 s (72 k-points) and 8 s (400 k-points) on 4 vCPUs (AMD EPYC).", "Our DFT code, r²SCAN single point with band energies, 4 runs (6 atoms): from 6 s (72 k-points, bands at 24 k-points) to 9 s (72 k-points, bands at 64 k-points) on 4 vCPUs (AMD EPYC), summing to 30 s.", "Our DFT code, HSE06 single point with band energies (6 atoms, 192 k-points, bands at 1 k-point): 22 s on 16 vCPUs (AMD EPYC).", "Our DFT code, r²SCAN DFPT Γ-point phonons, permittivity and Born charges with their ground state (6 atoms, 192 k-points, 576-point k-mesh for the density and further k-points of its own for the field's response): 22 s on 16 vCPUs (AMD EPYC).", "pydefect, finite-size charge corrections, 59 runs: 2 to 4 s each on 4 vCPUs, summing to 2.6 min.", "Its runs, timed or not, include those on the perfect crystal, and any on an element, but not those behind its hull of competing phases."]}}